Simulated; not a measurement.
{"formula": "AuO", "space_group": "C2/m", "property": "electric field gradients and quadrupole couplings", "method": {"name": "r²SCAN+rVV10", "program": "dft", "known_error": "These runs use's own PAW data, which differ from the ground state's."}, "notes": ["The gradients are for atoms at rest. Vzz is the tensor's principal value of largest size. A coupling is the size of eQVzz/h, for the isotope's tabulated quadrupole moment Q (Stone, IAEA, INDC(NDS)-0833, 2021). A site's number counts its element's sites in the structure's order.", "Spin–orbit coupling is left out, which can move the gradients at and beside Au. In our tests it moved some heavy elements' by next to nothing, and Bi's in Bi₂Se₃ by over half."], "caution": "Some of these results are doubtful; see the notes after them.", "values": {"sites": {"Au1": {"Vzz_1e21_V_per_m2": -28.1, "asymmetry": 0.11, "Vzz_axis": "towards a neighbouring O", "isotope": "197Au", "quadrupole_coupling_size_MHz": 371, "highest_NQR_line_MHz": 186}, "Au2": {"Vzz_1e21_V_per_m2": 8.91, "asymmetry": 0.88, "Vzz_axis": "at 51° to its shortest bond (to O)", "isotope": "197Au", "quadrupole_coupling_size_MHz": 118, "highest_NQR_line_MHz": 66.1}, "O": {"Vzz_1e21_V_per_m2": -12.5, "asymmetry": 0.02, "isotope": "17O", "quadrupole_coupling_size_MHz": 7.72, "highest_NQR_line_MHz": 2.32}}}, "structure": {"cell": {"a": 6.321, "b": 3.06, "c": 6.227, "beta": 81.94}, "sites": [["Au", "2a", 0, 0, 0], ["Au", "2d", 0, 0.5, 0.5], ["O", "4i", 0.0925, 0, 0.2971]], "relaxed_in": "r²SCAN+rVV10", "starting_structure": "a calculated one from the Alexandria database"}, "ground_state": {"method": "r²SCAN+rVV10", "program": "dft", "energy_above_hull_meV_per_atom": 63, "magnetic_order": "none"}, "notes_on_the_results": {"notes": ["By Löwdin's projections in the DFT code, Au1's d orbitals hold 9.50 electrons, and dxy + dx²−y² − (dxz + dyz)/2 − dz² is +0.41, with z along the axis of Vzz; Au2's d orbitals hold 9.04 electrons, and dxy + dx²−y² − (dxz + dyz)/2 − dz² is +0.26, with z along the axis of Vzz. These counts move charge from anions to cations, so they compare only between sites with like neighbours, and to about 0.03 electron. A positive imbalance makes Vzz more positive, but uneven p orbitals, which aren't counted, often outweigh it.", "The gradient at Au1 and Au2 is less sure than the known error says. Those of linear gold(I) were 11 to 38% too small, and those of square-planar gold(III) up to 1.9 mm/s off, most of all where the measured one is near zero.", "Where the asymmetry is near 1, Vzz's sign and axis say little.", "The remaining notes are on the crystal's structure and ground state.", "The crystal's relaxation moved far from the starting structure.", "Another structure of this formula, one built by analogy with a form of AgO, in space group P2_1/c, lies 40 meV per atom below the crystal.", "In r²SCAN+rVV10, a gap as narrow as this crystal's is often half the real one, or less."]}, "run_times": {"this_property": ["r²SCAN+rVV10 single point with electric field gradients (4 atoms, 648 k-points): 16 s on 4 vCPUs (Intel Xeon).", "r²SCAN+rVV10 single point (4 atoms, 648 k-points): 6 s on 4 vCPUs (AMD EPYC).", "Together these used 88 vCPU-seconds."]}}